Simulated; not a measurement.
{"material": "Ni(001) on RuO₂(100) (rutile structure)", "family": "metal films on metallic oxides", "design": {"metal": "Ni(001)", "substrate": "RuO2(100)"}, "interface": "Ni(001) on RuO₂(100) (rutile structure)", "metal_structure": "fcc", "model": "A clean film on a clean face, at 0 K. It is strained to a common cell with at least six of its atoms to a layer, and never to a smaller one or a multiple of that, even where the two lattices match, so it usually meets the face at many different sites. The work of adhesion is the work to part them, or twice the metal's surface energy if that is less. The contact angle follows from it by the Young–Dupré equation.", "method": "r²SCAN+rVV10 with PAW at 450 eV, in the DFT code. The learned potential PET-MAD searched for the face's reconstruction and the film's placing, and DFT relaxed the lowest that it found, with the ceramic's lower half held and the film's outer layers rigid. There is no dipole correction. Each material's crystal and surface energy, and an insulator's band edges, were calculated once beforehand, and aren't among this design's timed runs.", "check_against_measurements": {"summary": "No measurement of wetting was found for these crystals, so the values are unchecked. On insulating oxides and halides, the same method's changes were 0.73 J/m² off, against 0.84 for predicting none.", "properties": {}}, "warnings": ["The pair was screened for reactions by a potential with no spin, which can miss this metal's."], "caution": "Some of these results are doubtful; see the notes after them.", "work_of_adhesion_J_per_m2": 2.97, "work_to_part_J_per_m2": 2.97, "work_to_part_before_sides_relax_J_per_m2": 3.94, "work_to_part_by_PET_MAD_J_per_m2": 2.45, "contact_angle_degrees": 89, "metal_surface_energy_J_per_m2": 2.91, "ceramic_surface_energy_mean_of_both_faces_J_per_m2": 2.04, "first_layer_above_highest_ceramic_atom_angstrom": 1.42, "first_layer_to_nearest_ceramic_atom": {"Ni–O": {"least_angstrom": 1.78, "mean_angstrom": 2.12}, "Ni–Ru": {"least_angstrom": 2.5, "mean_angstrom": 2.79}}, "in_the_top_angstrom_of_a_cell_of_the_bare_face": "1 O and 1 Ru", "area_angstrom2": 55.5, "film_principal_strains": [0.0413, -0.015], "angle_as_laid_between_film_shortest_in_plane_bond_and_face_shortest_repeat_degrees": 35.7, "k_mesh": [4, 4, 1], "crystals": ["RuO₂ is indexed in P42/mnm, with a = 4.467 Å, c = 3.104 Å, as DFT relaxed it. It started from the Crystallography Open Database's entry 9007541, which PET-MAD relaxed first."], "structure_relaxed_by_PET_MAD": {"cell_angstrom": [[-4.467, 6.208, 0.0], [-4.467, -6.208, 0.0], [0.0, 0.0, 26.143]], "elements": ["O", "O", "O", "O", "Ru", "Ru", "Ru", "Ru", "O", "O", "O", "O", "O", "O", "O", "O", "Ru", "Ru", "Ru", "Ru", "O", "O", "O", "O", "O", "O", "O", "O", "Ru", "Ru", "Ru", "Ru", "O", "O", "O", "O", "O", "O", "O", "O", "Ru", "Ru", "Ru", "Ru", "O", "O", "O", "O", "Ni", "Ni", "Ni", "Ni", "Ni", "Ni", "Ni", "Ni", "Ni", "Ni", "Ni", "Ni", "Ni", "Ni", "Ni", "Ni", "Ni", "Ni", "Ni", "Ni", "Ni", "Ni", "Ni", "Ni", "Ni", "Ni", "Ni", "Ni", "Ni", "Ni", "Ni", "Ni", "Ni", "Ni", "Ni", "Ni"], "positions_angstrom": [[-2.852, 3.105, 5.5], [-2.852, 0.001, 5.5], [-7.319, 0.001, 5.5], [-2.852, -3.102, 5.5], [-6.775, -1.551, 6.453], [-2.308, 1.553, 6.453], [-6.775, 1.553, 6.453], [-2.308, -1.551, 6.453], [-5.794, -3.103, 7.292], [-1.327, 0.001, 7.292], [-5.794, 0.001, 7.292], [-5.794, 3.104, 7.292], [-3.598, 4.656, 7.823], [-3.598, 1.552, 7.823], [-3.598, -4.655, 7.823], [-3.598, -1.552, 7.823], [-4.467, -3.104, 8.686], [-4.467, -6.207, 8.686], [-4.467, 0.0, 8.686], [-4.467, 3.104, 8.686], [-5.336, -1.552, 9.564], [-5.336, -4.656, 9.564], [-5.336, 1.552, 9.564], [-5.336, 4.656, 9.564], [-3.116, 3.09, 10.096], [-3.104, -0.009, 10.09], [-7.597, 0.013, 10.1], [-3.12, -3.098, 10.096], [-6.699, -1.545, 10.947], [-2.204, 1.536, 10.964], [-6.712, 1.568, 10.978], [-2.206, -1.551, 10.962], [-5.817, -3.096, 11.799], [-1.306, -0.01, 11.809], [-5.804, 0.003, 11.747], [-5.778, 3.11, 11.77], [-3.539, 4.652, 12.383], [-3.519, 1.449, 12.394], [-3.578, -4.591, 12.479], [-3.509, -1.583, 12.413], [-4.537, -3.02, 13.277], [0.025, -0.01, 13.234], [-4.518, -0.114, 13.218], [-4.415, 3.012, 13.123], [-5.854, -1.344, 14.068], [-5.468, -4.598, 14.098], [-5.4, 1.507, 13.866], [-5.213, 4.575, 14.12], [-7.579, 2.94, 15.576], [-9.421, 4.352, 15.522], [-11.53, 5.675, 15.326], [-6.278, 4.989, 15.525], [-8.107, 6.426, 15.58], [-10.092, 7.798, 15.608], [-8.978, 0.936, 15.51], [-6.708, 8.421, 15.365], [-8.608, 9.942, 15.467], [-7.349, 1.198, 17.216], [-9.344, 2.615, 17.219], [-11.32, 3.986, 17.16], [-5.851, 3.315, 17.256], [-7.841, 4.687, 17.255], [-9.842, 6.046, 17.237], [-4.344, 5.401, 17.192], [-6.347, 6.762, 17.208], [-8.306, 8.189, 17.198], [-7.589, 2.966, 18.91], [-9.574, 4.346, 18.91], [-11.559, 5.725, 18.91], [-6.1, 5.035, 18.91], [-8.085, 6.415, 18.91], [-10.07, 7.794, 18.91], [-9.078, 0.897, 18.91], [-6.596, 8.484, 18.91], [-8.581, 9.863, 18.91], [-7.34, 1.242, 20.643], [-9.326, 2.621, 20.643], [-11.311, 4.001, 20.643], [-5.852, 3.311, 20.643], [-7.837, 4.69, 20.643], [-9.822, 6.07, 20.643], [-4.362, 5.38, 20.643], [-6.348, 6.76, 20.643], [-8.333, 8.139, 20.643]]}, "structure_relaxed_by_DFT": {"cell_angstrom": [[-4.467, 6.208, 0.0], [-4.467, -6.208, 0.0], [0.0, 0.0, 26.143]], "elements": ["O", "O", "O", "O", "Ru", "Ru", "Ru", "Ru", "O", "O", "O", "O", "O", "O", "O", "O", "Ru", "Ru", "Ru", "Ru", "O", "O", "O", "O", "O", "O", "O", "O", "Ru", "Ru", "Ru", "Ru", "O", "O", "O", "O", "O", "O", "O", "O", "Ru", "Ru", "Ru", "Ru", "O", "O", "O", "O", "Ni", "Ni", "Ni", "Ni", "Ni", "Ni", "Ni", "Ni", "Ni", "Ni", "Ni", "Ni", "Ni", "Ni", "Ni", "Ni", "Ni", "Ni", "Ni", "Ni", "Ni", "Ni", "Ni", "Ni", "Ni", "Ni", "Ni", "Ni", "Ni", "Ni", "Ni", "Ni", "Ni", "Ni", "Ni", "Ni"], "positions_angstrom": [[-2.852, 3.105, 5.5], [-2.852, 0.001, 5.5], [-7.319, 0.001, 5.5], [-2.852, -3.102, 5.5], [-6.775, -1.551, 6.453], [-2.308, 1.553, 6.453], [-6.775, 1.553, 6.453], [-2.308, -1.551, 6.453], [-5.794, -3.103, 7.292], [-1.327, 0.001, 7.292], [-5.794, 0.001, 7.292], [-5.794, 3.104, 7.292], [-3.598, 4.656, 7.823], [-3.598, 1.552, 7.823], [-3.598, -4.655, 7.823], [-3.598, -1.552, 7.823], [-4.467, -3.104, 8.686], [-4.467, -6.207, 8.686], [-4.467, 0.0, 8.686], [-4.467, 3.104, 8.686], [-5.336, -1.552, 9.564], [-5.336, -4.656, 9.564], [-5.336, 1.552, 9.564], [-5.336, 4.656, 9.564], [-3.12, 3.09, 10.082], [-3.11, -0.008, 10.07], [-7.595, 0.009, 10.084], [-3.122, -3.097, 10.077], [-6.697, -1.548, 10.941], [-2.21, 1.536, 10.949], [-6.706, 1.562, 10.964], [-2.213, -1.552, 10.943], [-5.812, -3.108, 11.782], [-1.313, -0.013, 11.785], [-5.79, 0.003, 11.737], [-5.778, 3.114, 11.74], [-3.529, 4.645, 12.363], [-3.5, 1.452, 12.386], [-3.564, -4.599, 12.432], [-3.493, -1.574, 12.406], [-4.536, -3.031, 13.24], [0.02, -0.012, 13.173], [-4.497, -0.094, 13.235], [-4.436, 3.0, 13.093], [-5.842, -1.371, 13.999], [-5.51, -4.607, 14.036], [-5.52, 1.508, 13.797], [-5.237, 4.562, 14.066], [-7.573, 2.973, 15.564], [-9.418, 4.389, 15.52], [-11.526, 5.705, 15.331], [-6.251, 5.057, 15.499], [-8.088, 6.466, 15.56], [-10.051, 7.835, 15.57], [-8.968, 0.959, 15.479], [-6.686, 8.466, 15.372], [-8.575, 9.944, 15.458], [-7.321, 1.227, 17.191], [-9.312, 2.653, 17.198], [-11.299, 4.016, 17.158], [-5.833, 3.352, 17.216], [-7.819, 4.722, 17.242], [-9.814, 6.088, 17.217], [-4.332, 5.434, 17.178], [-6.325, 6.805, 17.196], [-8.298, 8.217, 17.195], [-7.568, 3.001, 18.917], [-9.554, 4.381, 18.917], [-11.539, 5.76, 18.917], [-6.08, 5.07, 18.917], [-8.065, 6.45, 18.917], [-10.05, 7.829, 18.917], [-9.058, 0.932, 18.917], [-6.576, 8.519, 18.917], [-8.561, 9.898, 18.917], [-7.32, 1.277, 20.65], [-9.306, 2.656, 20.65], [-11.291, 4.036, 20.65], [-5.831, 3.346, 20.65], [-7.817, 4.725, 20.65], [-9.802, 6.105, 20.65], [-4.342, 5.415, 20.65], [-6.328, 6.794, 20.65], [-8.313, 8.174, 20.65]]}, "notes_on_the_results": {"known_limit": "There is no Hubbard U, and no spin unless the metal is a magnet, so the oxide's metal ions at the cut face may be poorly described. "}, "run_times": ["search of a film's placings with PET-MAD (84 atoms): 98 s on 16 vCPUs (AMD EPYC).", "r²SCAN+rVV10 relaxation of a slab, 5 runs (36 to 84 atoms): 26 to 989 s each on 16 vCPUs (AMD EPYC, Intel Xeon)."]}